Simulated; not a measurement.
{"step": "Ir(CH2CHCH2)* + O* → Ir(CH2CHCH)* + OH*", "face": "Ir(111)", "about": "Part of a network of reactions for the thermal atomic layer deposition of Ir on itself. The slab was cut from the crystal at rev-vdW-DF2's lattice (a = 3.859 Å), and is 11.1 Å thick, with its lowest 67% of atoms held. In rev-vdW-DF2's tests of this slab with Cl, CO and an adatom, a finer k-mesh than the energies' moved an energy of adsorption by up to 0.02 eV (1.0%), a wider cell (where the site was the same) by 0.05 eV (2.3%), and more held layers by 0.06 eV (2.9%), where the percentages are of those energies' mean size.", "method": "Plane-wave PAW DFT in our DFT code. rev-vdW-DF2 made the structures and vibrations, from starts that learned potentials proposed, and r²SCAN+rVV10, optB88-vdW and RPBE are single points on those structures. optB88-vdW is close kin to rev-vdW-DF2, so their agreement shows little, and RPBE has no dispersion, so it binds large fragments too weakly. A star marks what is adsorbed. Each fragment is alone in its cell on a clean face, where a film that grows is crowded and rough. Energies are electronic, with no zero-point energy unless they say so. The slab is Ir96, with its lowest 64 atoms held, in a cell of 1.03 nm² by 30 Å, with a dipole correction. Its k-mesh is 2×2 shifted for structures and 3×3 shifted for energies, which are extrapolated from a Gaussian smearing of 0.2 eV. Each energy had a search for lower electronic states. rev-vdW-DF2's also tested for a magnet, and the other methods have spin only where it found one. Wavenumbers are with the slab held still, so by the reduced mass the stretch of a bond to one of its atoms is too low, by up to about half where that atom is much the lighter. Reactants and products are each at their lowest found, and apart, from runs that aren't among those timed here. Atoms count as bonded within 1.22 times the sum of their covalent radii plus 0.1 Å, and hollows of different stacking aren't told apart.", "search": "The learned potential PET-MAD began 18 scans and 40 guesses with the bonds half made, and refined the lowest, which it also tried at 24 other places. Another learned potential climbed from 32 copies of the lowest tops. DFT tried 3 of the lowest paths, and a lower one may exist. Moves between sites and conformers are taken to be faster than the step. One calculator jumped between all these structures, which is the likely cause of any warning on its trajectory's energy.", "known_errors": ["Against 15 barriers of small molecules on Ru, Rh, Ir and NiAl, derived from measurements (three are those of functionals that match molecular beams, one of them RPBE), the mean absolute error was 0.41 eV (46% of the mean size) in rev-vdW-DF2, 0.50 (55%) in r²SCAN+rVV10, 0.35 (39%) in optB88-vdW and 0.16 (18%) in RPBE. On average rev-vdW-DF2 put the 7 from the gas 0.56 eV (77%) too low, the 5 splittings on the surface 0.29 eV (31%) too low and the 3 recombinations 0.28 eV (22%) too high. In rev-vdW-DF2, 29 differences between them of over 0.2 eV (0.87 on average) were 58% off, and 86% had the right sign. So rev-vdW-DF2 missed our pass mark (0.2 eV and 25%, with differences under 50% off and 85% right in sign). RPBE met it. Trends between faces are barely tested. No measured case had a halogen, a precursor or a large ligand, or was on Mo or a silicide.", "In all 26 whole reactions that were checked against tabulated enthalpies (of metal halides, carbonyls and RuO₄), all four methods put the way from the gaseous precursor to the film too far uphill, by a mean 1.6 to 1.9 eV a molecule (47% to 57% of the mean size). Their spread doesn't show this error, and how it's shared among the steps is unknown.", "A random 162 steps were searched again on PET-MAD alone, about three times as hard and from another seed. In rev-vdW-DF2 its top was over 0.1 eV lower (about 14% of a typical barrier) in 24, and that much higher in 11. Only 10 of the lower ones were converged saddles that lead to the products, and those were at most 0.5 eV lower.", "As a test of the program alone, VASP made r²SCAN+rVV10 single points on the same structures for 1099 steps of smaller fragments without spin. Its barriers differed from our DFT code's by a mean 0.004 eV (0.6% of their mean size), and by at most 0.03."], "outcome": "The top is a saddle that was converged on DFT's forces, with a negative curvature along its mode. DFT relaxations from its two sides gave the structures before and after it. Those could stop at 0.05 eV/Å, so either may be a shelf and no true minimum.", "top_above_the_reactants_eV": {"rev-vdW-DF2": 1.39, "r²SCAN+rVV10": 1.46, "optB88-vdW": 1.44, "RPBE": 1.74, "range": "0.35 eV, 23% of their mean size (0.07 eV without RPBE)"}, "reaction_energy_eV": {"rev-vdW-DF2": 0.53, "r²SCAN+rVV10": 0.49, "optB88-vdW": 0.58, "RPBE": 0.79, "range": "0.30 eV, 50% of their mean size (0.09 eV without RPBE)", "signs": "agree"}, "rates": {"about": "By transition-state theory, at kT/h over the highest in free energy of the top and the two sides, with no tunnelling, diffusion or count of equivalent paths. Where two fragments meet, a constant is per site, and is to be multiplied by both coverages. The adsorbate's atoms vibrate harmonically on a rigid slab, with imaginary modes and those under 50 cm⁻¹ raised to that, which understates the entropy of what is loosely bound.", "°C": [200, 300, 400], "forward": {"rev-vdW-DF2_zero_point_change_to_the_top_eV": -0.16, "rev-vdW-DF2_prefactor_over_the_top_at_300_°C_per_s": "9.0e+11", "log10_rate_constant_per_s": {"rev-vdW-DF2": [-1.1, 1.2, 2.8], "r²SCAN+rVV10": [-1.9, 0.5, 2.3], "optB88-vdW": [-1.7, 0.7, 2.4], "RPBE": [-4.9, -1.9, 0.2], "range": [3.8, 3.1, 2.6], "range_without_RPBE": [0.8, 0.7, 0.5]}}, "backward": {"rev-vdW-DF2_zero_point_change_to_the_top_eV": -0.15, "rev-vdW-DF2_prefactor_over_the_top_at_300_°C_per_s": "3.7e+12", "log10_rate_constant_per_s": {"rev-vdW-DF2": [5.0, 6.4, 7.3], "r²SCAN+rVV10": [3.8, 5.3, 6.4], "optB88-vdW": [4.9, 6.3, 7.3], "RPBE": [3.9, 5.4, 6.5], "range": [1.2, 1.1, 0.9], "range_without_RPBE": [1.2, 1.1, 0.9]}}}, "in_rev-vdW-DF2": {"apart": {"Ir(CH2CHCH2)*": "Ir to 3 Ir", "O*": "O to 3 Ir", "Ir(CH2CHCH)*": "Ir to 3 Ir; C to 1 Ir", "OH*": "O to 2 Ir"}, "along_the_path": {"before": {"eV_against_the_top_on_the_structures_mesh": -1.27, "parting_C2–H4_Å": 1.1, "forming_H4–O10_Å": 2.73, "bonded": "Ir to 3 Ir; C to 1 Ir; O to 3 Ir"}, "top": {"eV_against_the_top_on_the_structures_mesh": 0.0, "parting_C2–H4_Å": 1.37, "forming_H4–O10_Å": 1.28, "bonded": "Ir to 3 Ir; C to 1 Ir; O to 2 Ir"}, "after": {"eV_against_the_top_on_the_structures_mesh": -0.76, "parting_C2–H4_Å": 2.4, "forming_H4–O10_Å": 0.98, "bonded": "Ir to 3 Ir; C to 1 Ir; O to 2 Ir"}}, "at_the_top": {"bonds_to_the_slab_Å": {"Ir1–Ir(s)": [2.46, 2.52, 2.61], "C2–Ir(s)": [2.09], "O10–Ir(s)": [2.06, 2.09]}, "own_bonds_Å": {"C2–H4": 1.37, "Ir1–C5": 2.21, "C2–C5": 1.45, "Ir1–C7": 2.12, "C5–C7": 1.44}, "bader_charge_e": -0.6, "bader_charges_e": {"Ir1": 0.15, "C2": -0.27, "C5": -0.06, "C7": -0.15, "O10": -0.81}, "work_function_eV": {"clean": 5.75, "with_it": 5.01}, "d_band_centre_of_the_bonded_atoms_when_clean_eV": -2.13, "largest_move_of_a_slab_atom_Å": 0.11, "wavenumbers_cm-1": "1527i 71 88 126 147 196 226 277 321 383 461 492 497 576 707 799 899 919 931 1066 1131 1177 1194 1298 1358 1418 2928 2991 3029 3072", "structure_Å": "Ir1 0.00 0.00 1.95; C2 -2.53 1.26 2.13; H3 -3.06 0.36 2.46; H4 -3.56 2.17 2.06; C5 -1.32 1.50 2.89; H6 -0.85 2.49 2.81; C7 -0.79 0.56 3.83; H8 -1.44 -0.24 4.22; H9 -0.01 0.90 4.52; O10 -4.62 2.76 1.66; Ir(s) -1.23 -0.91 0.02; Ir(s) 1.62 -0.86 0.09; Ir(s) 0.23 1.60 0.01; Ir(s) -2.50 1.50 0.05; Ir(s) -5.25 1.55 0.07; Ir(s) -3.90 3.88 0.07"}}, "run_times": ["a search for a fragment's poses with the learned potential PET-MAD (105 atoms): 838 s on 16 vCPUs (AMD EPYC).", "a search for a step's saddles with the learned potential PET-MAD (106 atoms): 2,004 s on 16 vCPUs (AMD EPYC).", "rev-vdW-DF2 search for a saddle and its ends in our DFT code, with the learned potential PET-MAD choosing the steps (106 atoms): 1,690 s on 16 vCPUs (AMD EPYC).", "rev-vdW-DF2 relaxation of a slab in our DFT code (96 atoms): 58 s on 16 vCPUs (AMD EPYC).", "rev-vdW-DF2 single point on a slab in our DFT code, with a search for lower electronic states, 3 runs (96 to 106 atoms): 37 to 860 s each on 16 vCPUs (AMD EPYC).", "r²SCAN+rVV10 single point on a slab in our DFT code, with a search for lower electronic states, 2 runs (96 to 106 atoms): 276 to 540 s each on 16 vCPUs (AMD EPYC).", "optB88-vdW single point on a slab in our DFT code, with a search for lower electronic states, 2 runs (96 to 106 atoms): 70 to 154 s each on 16 vCPUs (AMD EPYC).", "RPBE single point on a slab in our DFT code, with a search for lower electronic states, 2 runs (96 to 106 atoms): 52 to 119 s each on 16 vCPUs (AMD EPYC).", "searches for saddles and their ends with a learned potential, and not DFT (106 atoms): 8 s on one shared H100.", "rev-vdW-DF2 force constants of an adsorbate by finite differences in our DFT code, 2 runs (106 atoms): 1,151 to 1,196 s each on 16 vCPUs (AMD EPYC)."]}